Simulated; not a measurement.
{"formula": "LaBeThN3", "space_group": "P2_1/m", "property": "orbital make-up of the electronic states", "method": {"name": "r²SCAN, with Löwdin's projections of the states", "program": "our DFT code", "known_error": "In our tests on 61 crystals, our DFT code and VASP agreed within 0.05 eV on a centre and 1 point on a share nine times in ten, but another choice of orbitals often changes a share by 10 to 60% of itself, and typically moves a centre by 0.1 eV, or by 0.3 for an early metal's d and 0.7 for a metal's p."}, "notes": ["Our DFT code projects the states on free atoms' orbitals, made orthogonal by Löwdin's method, and our own script averages over energy, so counts and shares are approximate.", "A shell's centre is the mean energy of the middle 80% of its filled states, over all its element's atoms, and its marks are the means around their 10% and 90% points. Its count includes its share of the bonds, so a formally empty shell has one too.", "What a shell has below the lowest energy that is counted, as in the 2s bands of N, O and F, is left out, so its count can be short.", "Energies are from the valence-band top, and states are counted down to −12 eV. A shell may have gaps between its marks, so its centre is a mean and needn't be a level. Weight in a distant band can pull a mark far out, and the centre too.", "The shares of the highest filled and the lowest empty state are means over any states that are degenerate with them. Those within 0.3 eV can differ, since a flatter band nearby can outweigh that state.", "In reality the 5f states of Th are much changed by spin–orbit coupling and by correlation, which are left out, so their figures are only a rough guide.", "The rest of the states lies in shells that aren't named, such as most elements' outer s, or in no orbital, as between the atoms. Most metals' empty p shells aren't projected on, so their neighbours' counts and shares take in part of that weight.", "The d shells of La and Th are wide enough to take in part of the neighbours' states, so their weight in the filled states can be too high.", "The f shell of La is empty in the free atom, so its count is mixed in from other states, and its weight in the filled states depends much on the projection.", "The f shell of Th is empty in the free atom, so its count is mixed in from other states, and its weight in the filled states depends much on the projection.", "These states are calculated without spin–orbit coupling, which would split Th 5f and Th 6d."], "structure": {"cell": {"a": 6.991, "b": 3.498, "c": 7.54, "beta": 98.84}, "sites": [["La", "2e", 0.2106, 0.25, 0.1655], ["Be", "2e", 0.6009, 0.25, 0.0679], ["Th", "2e", 0.1969, 0.25, 0.6501], ["N", "2e", 0.4972, 0.25, 0.8544], ["N", "2e", 0.8448, 0.25, 0.127], ["N", "2e", 0.8492, 0.25, 0.586]], "relaxed_in": "r²SCAN", "starting_structure": "a calculated one from the Alexandria database"}, "values": {"filled_shells": {"La 5d": {"electrons_per_atom": 1.4, "centre_eV": -2.28, "lower_mark_eV": -5.0, "upper_mark_eV": -0.9}, "La 4f": {"electrons_per_atom": 0.2, "centre_eV": -1.42, "lower_mark_eV": -3.5, "upper_mark_eV": -0.4}, "Th 6d": {"electrons_per_atom": 1.7, "centre_eV": -2.4, "lower_mark_eV": -5.6, "upper_mark_eV": -1.0}, "Th 5f": {"electrons_per_atom": 0.7, "centre_eV": -1.4, "lower_mark_eV": -4.8, "upper_mark_eV": -0.4}, "N 2p": {"electrons_per_atom": 4.0, "centre_eV": -1.88, "lower_mark_eV": -3.8, "upper_mark_eV": -0.5}}, "shares_within_0.3_eV_of_the_valence_band_top_percent": {"N 2p": 80, "Th 5f": 7, "La 5d": 2, "La 4f": 2, "Th 6d": 2, "the rest": 7}, "shares_within_0.3_eV_of_the_conduction_band_bottom_percent": {"La 5d": 51, "Th 6d": 30, "N 2p": 10, "Th 5f": 3, "La 4f": 3, "the rest": 3}, "shares_of_the_highest_filled_state_percent": {"N 2p": 80, "Th 5f": 9, "La 4f": 2, "the rest": 8}, "shares_of_the_lowest_empty_state_percent": {"La 5d": 51, "Th 6d": 31, "N 2p": 11, "La 4f": 3, "Th 5f": 1, "the rest": 3}}, "ground_state": {"method": "r²SCAN", "program": "our DFT code", "energy_above_hull_meV_per_atom": 47, "magnetic_order": "none"}, "notes_on_the_results": {"notes": ["r²SCAN puts the empty f levels of La and Th too low, so their share of the lowest empty states can be too high.", "The remaining notes are on the crystal's structure and ground state.", "At its size, the gap in r²SCAN is typically 20 to 40% too narrow, by our tests, and can be under half the real one."]}, "run_times": {"this_property": ["Our DFT code, r²SCAN single point with density of states (12 atoms, 180 k-points, 1,024-point k-mesh for the density of states): 14 s on 16 vCPUs (AMD EPYC)."]}}